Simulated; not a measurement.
{"formula": "K2InPuCl8", "space_group": "P2/m", "property": "band gap", "method": {"name": "HSE06, without phonons or spin–orbit coupling", "program": "dft", "known_error": "We have no test on such magnets, and in our tests on four magnetic dioxides of actinides HSE06 missed the measured gap by 0.3 eV on average."}, "notes": ["Spin–orbit coupling, which is left out, splits a partly filled f shell, and may change this gap markedly.", "Coordinates of k are in the reciprocal axes of the conventional cell.", "The remaining notes are on the crystal's structure and ground state.", "A partly filled 5f shell has several states in r²SCAN, and a calculation can end in one that is up to 0.1 eV per atom above the lowest, with another gap and another ranking of the magnetic orders.", "r²SCAN puts the filled 5f levels of plutonium too high and the empty ones too low, so the real gap may be much wider than r²SCAN's, as it was by 1.5 to 2 eV in our tests of three dioxides.", "r²SCAN+rVV10 can choose the wrong magnetic order, or give one to a crystal that really has none."], "caution": "The crystal's structure or ground state is in some doubt; see the notes after the results.", "structure": {"cell": {"a": 6.663, "b": 8.253, "c": 6.63, "beta": 92.87}, "sites": [["K", "2i", 0, 0.2395, 0], ["In", "1g", 0.5, 0, 0.5], ["Pu", "1h", 0.5, 0.5, 0.5], ["Cl", "2m", 0.3062, 0, 0.1809], ["Cl", "2n", 0.2776, 0.5, 0.1575], ["Cl", "4o", 0.2762, 0.2351, 0.6268]], "relaxed_in": "r²SCAN+rVV10", "starting_structure": "a calculated one from the Alexandria database"}, "values": {"band_gap_eV": 3.45, "gap_type": "direct", "valence_top_at": "Γ", "conduction_bottom_at": "Γ", "least_direct_gap_eV": 3.45, "band_gap_with_spin_orbit_eV": null}, "ground_state": {"method": "r²SCAN+rVV10", "program": "dft", "energy_above_hull_meV_per_atom": 83, "band_gap_eV": 1.1, "band_gap_with_spin_orbit_eV": 0.91, "magnetic_order": "ferromagnetic", "kind_of_order_is_decided_in_this_method": false}, "notes_on_the_results": {"notes": ["Both edges belong to the majority spin.", "The valence bands are as high at the zone-boundary point k = (0.5, 0, 0), to within 0.01 eV.", "HSE06 with spin–orbit coupling isn't set up here for magnets. The change that the coupling makes in r²SCAN+rVV10 would leave a gap of 3.26 eV, but what it does to this partly filled shell there needn't hold in HSE06.", "The remaining notes are on the crystal's structure and ground state.", "The ground state's moments on plutonium are the spins alone, without the orbital moments that spin–orbit coupling brings. The real moments on plutonium, and their order, may be quite different, or they may vanish.", "The magnetic order is undecided, since the lowest states are too close to rank with confidence."]}, "run_times": {"this_property": ["HSE06 single point with band energies, 2 runs (12 atoms, 24 k-points, bands at 4 k-points, spin-polarised): 5.2 to 5.6 min each on 16 vCPUs (Intel Xeon).", "PBEsol+U single point, 2 runs (12 atoms, 8 k-points, spin-polarised): 18 s to 3.1 min each on 4 vCPUs (Intel Xeon).", "PBEsol+U search for the lowest filling of the orbitals (12 atoms, 8 k-points, spin-polarised, light settings): 2.0 min on 4 vCPUs (Intel Xeon).", "Together these used 3.2 vCPU-hours."]}}